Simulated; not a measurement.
{"material": "RhSi on AlP(001)", "family": "semiconductors under one contact", "design": {"semiconductor": "AlP", "face": "(001)", "contact": "RhSi"}, "name": "RhSi on AlP(001)", "semiconductor": "AlP", "semiconductor_face": "(001)", "contact": "RhSi", "contact_structure": "FeSi type", "contact_space_group": "P2_13", "spin": "none, so any magnetic order is left out", "terminating_element": null, "segregated_element": null, "method": "Periodic cells of alternating semiconductor and contact, each with two interfaces and its own orientation of the contact, which takes the strain. The learned potential PET-MAD chose each cell's endings and arrangement. Our DFT code then relaxed all but the semiconductor's middle in r²SCAN (PAW, 480 eV). A barrier joins r²SCAN's Fermi level to the bulk's HSE06 band edges through the electrostatic potential in that middle, with spin–orbit coupling in the valence edge. It and the interface energy are means of the cell's two interfaces. The interface energy is against the bulk semiconductor and the strained contact, whose strain energy is the learned potential's, at the chemical potentials given, which are in the middle of any range that is left free, and against the pure element for any added atoms. That with no reservoir has each cell at the potentials that favour it least, of those that the two crystals allow. A relaxation has settled once its forces are under 0.12 eV/Å and the next step promises under 0.03 eV, or once they are under 0.35 eV/Å and two steps have gained under 0.03 eV.", "check_against_measurements": {"summary": "The calculated electron barriers were compared with 84 published values, for cleanly laid metals and a few silicides on 16 semiconductors, and their difference between two semiconductors under one contact was 0.42 eV off (root mean square), or 0.38 eV without two partly finished cases. Diamond, SiC, GaN and ZnO were then set aside, as their barriers had been 0.6 to 1.2 eV off in separate checks of changing the contact, and on the other eleven it was 0.30 eV off, against 0.58 eV for predicting none, with barriers that were 0.16 eV too low on average, and nearly 0.4 eV on ZnS, ZnTe and CdTe. The difference between two contacts on one III–V crystal was worse than predicting none, and so was that between two nitrides or other such compounds on Si or Ge. On Ge, counting a later comparison, six of the seven contacts that were calculated under 0.35 eV measure 0.49 to 0.60. The ordered alloys, InAs, GaSb, AlSb, AlP, BP, BAs, BeTe, CdSe, the polar faces of CdS, compound contacts on any of these but Si and Ge, hole barriers, interface energies and the effect of changing the face are unchecked.", "properties": {"electron barrier": {"bar": "missed, with an error in a change of 0.42 eV, against a bar of 0.40 and 1.50 for predicting no change, once two partly finished cases are counted", "least_change_taken_as_resolved": "0.45 eV"}}, "failed": {"a barrier's change between two contacts on one III–V crystal": "an error in a change of 0.22 eV, against a bar of 0.40 and 0.17 for predicting no change", "a barrier's change between two nitrides or other such compounds on Si or Ge": "an error in a change of 0.36 eV, against a bar of 0.40 and 0.26 for predicting no change"}}, "notes": ["every interface is clean and at 0 K; the search lets the outer 3 to 4 Å of each crystal mix, which for a reactive metal can take up most or all of the contact, as that may be only 11 Å thick", "the search is short and can miss the lowest arrangement, and the barriers have no image lowering or band bending", "the k-mesh is shifted to leave out the zone's centre, so states at a band's very edge aren't sampled; a negative barrier means that the Fermi level lies in the band, and its size is rough", "VASP supplied the band edges' small steps from the k-mesh to the true extrema, and the spin–orbit shift"], "caution": "Some of these results are doubtful; see the notes after them.", "electron_barrier_eV": 0.9, "hole_barrier_eV": 1.36, "hse06_band_gap_eV": 2.26, "interface_energy_J_per_m2": 1.4, "interface_energy_with_no_reservoir_J_per_m2": 2.32, "values_are": "means over the cells", "cells_without_a_result": 0, "barrier_standard_error_eV": 0.07, "barrier_standard_error_is": "from the 0.14 eV by which such a contact's cells usually scatter", "chemical_potentials_against_the_elements_eV": {"Al": -0.75, "P": -0.75, "Rh": -0.81, "Si": -0.81}, "cells": [{"contact_face": "(110)", "contact_strains_percent": [1.2, -4.6], "area_angstrom2": 89.8, "formula": "Al62P54Rh46Si38", "electron_barrier_eV": 0.8, "hole_barrier_eV": 1.45, "interface_energy_J_per_m2": 1.24, "k_mesh": [4, 2, 1], "largest_force_eV_per_angstrom": 0.097, "relaxation_settled": true, "thickest_mixed_layer_angstrom": 0.0, "contact_atoms": 84, "contact_atoms_over_3.6_angstrom_from_the_semiconductors": 46, "structure_from_the_learned_potential": {"lattice_angstrom": [[7.738, 0.0, 0.0], [0.0, 11.608, 0.0], [1.349, 2.465, 38.02]], "species": ["Si", "Si", "Si", "Si", "Si", "Si", "Rh", "Rh", "Rh", "Si", "Si", "Si", "Rh", "Rh", "Rh", "Rh", "Rh", "Rh", "Si", "Rh", "Si", "Rh", "Rh", "Al", "Al", "Al", "Al", "Al", "Al", "Al", "Al", "P", "P", "P", "P", "P", "P", "Al", "Al", "Al", "Al", "Al", "Al", "P", "P", "P", "P", "P", "P", "Al", "Al", "Al", "Al", "Al", "Al", "P", "P", "P", "P", "P", "P", "Al", "Al", "Al", "Al", "Al", "Al", "P", "P", "P", "P", "P", "P", "Al", "Al", "Al", "Al", "Al", "Al", "P", "P", "P", "P", "P", "P", "Al", "Al", "Al", "Al", "Al", "Al", "P", "P", "P", "P", "P", "P", "Al", "Al", "Al", "Al", "Al", "Al", "P", "P", "P", "P", "P", "P", "Al", "Al", "Al", "Al", "Al", "Al", "P", "P", "P", "P", "P", "P", "Al", "Al", "Al", "Al", "Al", "Al", "P", "P", "P", "P", "P", "P", "Al", "Al", "Al", "Al", "Al", "Rh", "Rh", "Al", "Rh", "Rh", "Rh", "Rh", "Rh", "Si", "Rh", "Si", "Rh", "Rh", "Si", "Si", "Si", "Si", "Si", "Si", "Si", "Si", "Rh", "Si", "Rh", "Rh", "Si", "Rh", "Rh", "Rh", "Rh", "Rh", "Rh", "Si", "Si", "Si", "Rh", "Rh", "Rh", "Si", "Si", "Si", "Si", "Si", "Si", "Si", "Si", "Si", "Rh", "Rh", "Rh", "Rh", "Rh", "Rh", "Rh", "Rh", "Rh", "Si", "Si", "Si", "Rh", "Rh", "Rh"], "cartesian_positions_angstrom": [[5.098, 6.519, -15.669], [7.666, 2.651, -15.598], [2.536, 10.364, -15.544], [7.695, 5.648, -15.142], [2.526, 1.796, -15.148], [5.142, 9.574, -15.08], [1.714, 4.132, -14.612], [4.298, 0.264, -14.584], [6.992, 7.941, -14.576], [5.095, 2.582, -14.498], [7.731, 10.323, -14.463], [2.523, 6.464, -14.416], [4.337, 4.834, -13.964], [6.884, 0.998, -13.869], [1.818, 8.656, -13.822], [4.426, 7.746, -13.715], [1.734, 0.05, -13.618], [6.882, 3.881, -13.526], [6.061, 6.225, -13.106], [5.925, 10.081, -12.881], [0.91, 2.324, -12.985], [3.232, 2.434, -12.824], [0.658, 6.2, -12.624], [3.393, 10.128, -12.638], [5.013, 0.677, -12.226], [2.537, 4.731, -12.23], [0.041, 8.477, -12.14], [0.128, 11.662, -11.69], [3.11, 7.571, -11.668], [4.92, 3.909, -11.581], [7.513, 3.999, -11.164], [4.035, 1.907, -10.446], [3.641, 9.538, -10.328], [3.798, 5.723, -10.271], [7.557, 9.802, -10.257], [0.133, 6.074, -10.226], [0.197, 1.918, -10.158], [5.841, 5.859, -8.993], [5.909, 1.962, -8.929], [5.6, 9.659, -8.948], [1.811, 9.665, -8.887], [2.13, 1.883, -8.882], [1.958, 5.776, -8.778], [5.852, 3.917, -7.586], [5.75, 0.002, -7.574], [5.754, 7.749, -7.552], [1.938, 11.586, -7.511], [2.0, 3.811, -7.498], [1.911, 7.748, -7.484], [3.865, -0.003, -6.14], [3.933, 3.875, -6.151], [3.852, 7.744, -6.14], [-0.034, 0.002, -6.172], [0.024, 3.862, -6.159], [-0.04, 7.74, -6.154], [3.869, 1.935, -4.788], [3.869, 5.804, -4.788], [3.869, 9.673, -4.788], [0.0, 1.935, -4.788], [0.0, 5.804, -4.788], [0.0, 9.673, -4.788], [5.804, 9.673, -3.42], [5.804, 1.935, -3.42], [5.804, 5.804, -3.42], [1.935, 9.673, -3.42], [1.935, 1.935, -3.42], [1.935, 5.804, -3.42], [5.804, 11.608, -2.052], [5.804, 3.869, -2.052], [5.804, 7.738, -2.052], [1.935, 11.608, -2.052], [1.935, 3.869, -2.052], [1.935, 7.738, -2.052], [0.0, 7.738, -0.684], [0.0, 0.0, -0.684], [0.0, 3.869, -0.684], [3.869, 7.738, -0.684], [3.869, 0.0, -0.684], [3.869, 3.869, -0.684], [0.0, 9.673, 0.684], [0.0, 1.935, 0.684], [0.0, 5.804, 0.684], [3.869, 9.673, 0.684], [3.869, 1.935, 0.684], [3.869, 5.804, 0.684], [1.935, 5.804, 2.052], [1.935, 9.673, 2.052], [1.935, 1.935, 2.052], [5.804, 5.804, 2.052], [5.804, 9.673, 2.052], [5.804, 1.935, 2.052], [1.935, 7.738, 3.42], [1.935, 11.608, 3.42], [1.935, 3.869, 3.42], [5.804, 7.738, 3.42], [5.804, 11.608, 3.42], [5.804, 3.869, 3.42], [3.869, 3.869, 4.788], [3.869, 7.738, 4.788], [3.869, 0.0, 4.788], [7.738, 3.869, 4.788], [7.738, 7.738, 4.788], [7.738, 0.0, 4.788], [3.85, 5.805, 6.16], [3.866, 9.681, 6.152], [3.872, 1.93, 6.155], [7.743, 5.804, 6.176], [7.739, 9.669, 6.162], [7.75, 1.931, 6.164], [5.797, 9.663, 7.514], [5.806, 1.939, 7.514], [5.788, 5.818, 7.512], [1.939, 9.688, 7.523], [1.95, 1.923, 7.533], [1.934, 5.787, 7.565], [5.779, 3.886, 8.867], [5.83, 11.598, 8.876], [1.97, 7.766, 8.9], [5.752, 7.741, 8.91], [1.951, 3.823, 8.943], [1.923, -0.0, 8.937], [7.736, 7.842, 10.177], [7.7, 3.858, 10.24], [3.908, 11.48, 10.228], [3.907, 3.83, 10.307], [7.714, 0.094, 10.321], [3.851, 7.714, 10.362], [0.138, 5.891, 11.446], [0.005, 9.701, 11.655], [3.934, 1.784, 11.658], [7.417, 2.007, 11.704], [3.906, 5.748, 11.727], [4.033, 9.644, 11.772], [2.03, 10.461, 12.71], [1.747, 1.83, 12.777], [6.001, 5.824, 12.812], [5.968, 10.536, 13.097], [1.261, 6.944, 13.35], [5.748, 1.448, 13.46], [0.552, 4.481, 13.413], [3.953, 3.237, 13.482], [3.191, 5.483, 14.04], [0.358, 9.197, 14.051], [3.11, 8.451, 14.401], [0.611, 0.41, 14.438], [5.776, 4.274, 14.635], [7.395, 2.641, 14.903], [7.078, 6.744, 15.06], [4.772, 6.866, 15.049], [2.067, 2.845, 15.082], [4.644, 10.795, 15.169], [2.258, 10.543, 15.222], [6.336, 9.06, 15.578], [1.266, 5.144, 15.566], [4.049, 1.434, 15.468], [6.488, 0.409, 16.035], [1.254, 8.072, 16.025], [3.891, 4.23, 16.115], [3.882, 8.954, 16.678], [3.036, 6.55, 16.703], [1.329, 1.165, 16.695], [0.468, 10.36, 16.774], [5.731, 2.578, 16.819], [6.445, 5.056, 16.778], [5.619, 7.319, 17.443], [0.524, 3.423, 17.429], [3.052, 11.16, 17.506], [0.486, 6.342, 17.714], [3.113, 2.472, 17.708], [5.645, 10.221, 17.777], [7.388, 8.654, 18.381], [2.234, 4.802, 18.378], [4.826, 0.907, 18.423], [2.054, 8.637, 18.4], [4.628, 4.791, 18.413], [7.259, 0.911, 18.449], [6.462, 3.186, 19.079], [1.272, 10.924, 19.078], [3.843, 7.068, 19.041], [6.447, 6.143, 19.482], [1.3, 2.281, 19.494], [3.869, 10.01, 19.511], [1.294, 6.988, 20.047], [3.866, 3.121, 20.062], [6.447, 10.864, 20.083], [0.496, 4.614, 20.085], [3.074, 0.775, 20.122], [5.668, 8.455, 20.099], [3.07, 5.375, 20.746], [5.66, 1.515, 20.769], [0.505, 9.244, 20.748], [5.652, 4.434, 21.096], [0.493, 0.546, 21.148], [3.08, 8.282, 21.085], [4.825, 6.734, 21.743], [7.391, 2.865, 21.773], [2.262, 10.597, 21.758], [7.262, 6.716, 21.772], [2.04, 2.877, 21.773], [4.627, 10.615, 21.751]]}, "structure_relaxed_in_r2scan": {"lattice_angstrom": [[7.738, 0.0, 0.0], [0.0, 11.608, 0.0], [1.345, 2.458, 38.047]], "species": ["Si", "Si", "Si", "Si", "Si", "Si", "Rh", "Rh", "Rh", "Si", "Si", "Si", "Rh", "Rh", "Rh", "Rh", "Rh", "Rh", "Si", "Rh", "Si", "Rh", "Rh", "Al", "Al", "Al", "Al", "Al", "Al", "Al", "Al", "P", "P", "P", "P", "P", "P", "Al", "Al", "Al", "Al", "Al", "Al", "P", "P", "P", "P", "P", "P", "Al", "Al", "Al", "Al", "Al", "Al", "P", "P", "P", "P", "P", "P", "Al", "Al", "Al", "Al", "Al", "Al", "P", "P", "P", "P", "P", "P", "Al", "Al", "Al", "Al", "Al", "Al", "P", "P", "P", "P", "P", "P", "Al", "Al", "Al", "Al", "Al", "Al", "P", "P", "P", "P", "P", "P", "Al", "Al", "Al", "Al", "Al", "Al", "P", "P", "P", "P", "P", "P", "Al", "Al", "Al", "Al", "Al", "Al", "P", "P", "P", "P", "P", "P", "Al", "Al", "Al", "Al", "Al", "Al", "P", "P", "P", "P", "P", "P", "Al", "Al", "Al", "Al", "Al", "Rh", "Rh", "Al", "Rh", "Rh", "Rh", "Rh", "Rh", "Si", "Rh", "Si", "Rh", "Rh", "Si", "Si", "Si", "Si", "Si", "Si", "Si", "Si", "Rh", "Si", "Rh", "Rh", "Si", "Rh", "Rh", "Rh", "Rh", "Rh", "Rh", "Si", "Si", "Si", "Rh", "Rh", "Rh", "Si", "Si", "Si", "Si", "Si", "Si", "Si", "Si", "Si", "Rh", "Rh", "Rh", "Rh", "Rh", "Rh", "Rh", "Rh", "Rh", "Si", "Si", "Si", "Rh", "Rh", "Rh"], "cartesian_positions_angstrom": [[5.095, 6.525, -15.678], [7.648, 2.659, -15.634], [2.523, 10.362, -15.56], [7.685, 5.629, -15.155], [2.519, 1.79, -15.17], [5.107, 9.549, -15.11], [1.716, 4.093, -14.61], [4.294, 0.25, -14.564], [6.994, 7.933, -14.564], [5.079, 2.598, -14.508], [7.705, 10.328, -14.487], [2.514, 6.48, -14.471], [4.34, 4.862, -13.995], [6.888, 1.004, -13.925], [1.822, 8.684, -13.864], [4.438, 7.745, -13.694], [1.72, 0.051, -13.633], [6.886, 3.87, -13.519], [6.076, 6.208, -13.11], [5.919, 10.095, -12.893], [0.925, 2.316, -13.068], [3.252, 2.411, -12.803], [0.684, 6.226, -12.632], [3.398, 10.138, -12.657], [5.044, 0.696, -12.232], [2.534, 4.711, -12.26], [0.051, 8.528, -12.172], [0.101, 11.637, -11.697], [3.058, 7.553, -11.68], [4.92, 3.908, -11.604], [7.531, 3.995, -11.174], [4.029, 1.914, -10.44], [3.686, 9.522, -10.345], [3.77, 5.72, -10.275], [7.623, 9.786, -10.223], [0.1, 6.076, -10.214], [0.176, 1.9, -10.159], [5.821, 5.868, -8.98], [5.892, 1.957, -8.925], [5.635, 9.655, -8.963], [1.858, 9.671, -8.891], [2.118, 1.886, -8.888], [1.939, 5.766, -8.774], [5.833, 3.915, -7.58], [5.763, -0.002, -7.573], [5.759, 7.755, -7.544], [1.955, 11.587, -7.507], [1.982, 3.806, -7.49], [1.922, 7.747, -7.489], [3.878, -0.004, -6.145], [3.922, 3.875, -6.153], [3.857, 7.744, -6.144], [-0.024, 0.001, -6.181], [0.01, 3.86, -6.164], [-0.033, 7.74, -6.162], [3.869, 1.935, -4.788], [3.869, 5.804, -4.788], [3.869, 9.673, -4.788], [0.0, 1.935, -4.788], [0.0, 5.804, -4.788], [0.0, 9.673, -4.788], [5.804, 9.673, -3.42], [5.804, 1.935, -3.42], [5.804, 5.804, -3.42], [1.935, 9.673, -3.42], [1.935, 1.935, -3.42], [1.935, 5.804, -3.42], [5.804, 11.608, -2.052], [5.804, 3.869, -2.052], [5.804, 7.738, -2.052], [1.935, 11.608, -2.052], [1.935, 3.869, -2.052], [1.935, 7.738, -2.052], [0.0, 7.738, -0.684], [0.0, 0.0, -0.684], [0.0, 3.869, -0.684], [3.869, 7.738, -0.684], [3.869, 0.0, -0.684], [3.869, 3.869, -0.684], [0.0, 9.673, 0.684], [0.0, 1.935, 0.684], [0.0, 5.804, 0.684], [3.869, 9.673, 0.684], [3.869, 1.935, 0.684], [3.869, 5.804, 0.684], [1.935, 5.804, 2.052], [1.935, 9.673, 2.052], [1.935, 1.935, 2.052], [5.804, 5.804, 2.052], [5.804, 9.673, 2.052], [5.804, 1.935, 2.052], [1.935, 7.738, 3.42], [1.935, 11.608, 3.42], [1.935, 3.869, 3.42], [5.804, 7.738, 3.42], [5.804, 11.608, 3.42], [5.804, 3.869, 3.42], [3.869, 3.869, 4.788], [3.869, 7.738, 4.788], [3.869, 0.0, 4.788], [7.738, 3.869, 4.788], [7.738, 7.738, 4.788], [7.738, 0.0, 4.788], [3.851, 5.804, 6.158], [3.866, 9.679, 6.144], [3.882, 1.933, 6.15], [7.747, 5.806, 6.169], [7.743, 9.669, 6.156], [7.765, 1.936, 6.157], [5.797, 9.668, 7.51], [5.823, 1.944, 7.512], [5.792, 5.822, 7.513], [1.944, 9.685, 7.526], [1.964, 1.925, 7.537], [1.935, 5.791, 7.571], [5.804, 3.891, 8.861], [5.852, 11.604, 8.856], [1.961, 7.766, 8.902], [5.746, 7.749, 8.898], [1.969, 3.827, 8.94], [1.942, -0.0, 8.924], [7.717, 7.839, 10.183], [7.721, 3.84, 10.244], [3.936, 11.502, 10.21], [3.93, 3.84, 10.306], [7.735, 0.083, 10.313], [3.851, 7.729, 10.362], [0.199, 5.884, 11.434], [0.014, 9.708, 11.658], [3.972, 1.806, 11.644], [7.429, 1.987, 11.687], [3.932, 5.763, 11.737], [4.053, 9.683, 11.72], [2.063, 10.427, 12.741], [1.748, 1.764, 12.792], [6.038, 5.89, 12.811], [5.956, 10.564, 13.086], [1.262, 6.971, 13.364], [5.742, 1.478, 13.453], [0.498, 4.522, 13.439], [3.921, 3.249, 13.477], [3.179, 5.499, 14.037], [0.326, 9.229, 14.05], [3.082, 8.443, 14.443], [0.573, 0.405, 14.51], [5.756, 4.301, 14.621], [7.384, 2.657, 14.904], [7.082, 6.744, 15.05], [4.764, 6.854, 15.071], [2.065, 2.826, 15.065], [4.628, 10.79, 15.161], [2.254, 10.543, 15.24], [6.296, 9.046, 15.57], [1.271, 5.118, 15.612], [4.03, 1.426, 15.455], [6.458, 0.38, 16.099], [1.248, 8.063, 16.034], [3.878, 4.212, 16.124], [3.876, 8.954, 16.695], [3.03, 6.512, 16.721], [1.319, 1.161, 16.715], [0.465, 10.346, 16.79], [5.726, 2.605, 16.792], [6.433, 5.064, 16.79], [5.616, 7.323, 17.433], [0.534, 3.427, 17.398], [3.048, 11.158, 17.511], [0.472, 6.355, 17.735], [3.112, 2.472, 17.727], [5.638, 10.229, 17.789], [7.383, 8.659, 18.402], [2.228, 4.797, 18.387], [4.811, 0.908, 18.432], [2.06, 8.63, 18.402], [4.63, 4.781, 18.44], [7.227, 0.925, 18.452], [6.441, 3.185, 19.082], [1.249, 10.92, 19.082], [3.831, 7.062, 19.052], [6.432, 6.127, 19.491], [1.291, 2.247, 19.497], [3.862, 9.986, 19.522], [1.287, 6.98, 20.06], [3.862, 3.106, 20.07], [6.437, 10.858, 20.092], [0.481, 4.569, 20.083], [3.055, 0.708, 20.142], [5.654, 8.427, 20.109], [3.055, 5.38, 20.746], [5.633, 1.515, 20.78], [0.492, 9.238, 20.745], [5.648, 4.427, 21.152], [0.478, 0.547, 21.183], [3.072, 8.285, 21.145], [4.814, 6.71, 21.764], [7.386, 2.847, 21.776], [2.256, 10.57, 21.776], [7.25, 6.702, 21.776], [2.057, 2.854, 21.776], [4.648, 10.592, 21.777]]}}, {"contact_face": "(110)", "contact_strains_percent": [1.2, -4.6], "area_angstrom2": 89.8, "formula": "Al54P49Rh47Si39", "electron_barrier_eV": 0.85, "hole_barrier_eV": 1.41, "interface_energy_J_per_m2": 1.32, "rough_electron_barriers_at_the_semiconductors_upper_and_lower_faces_from_the_field_in_its_middle_eV": [1.08, 0.62], "depth_of_the_deepest_atom_whose_bonding_differs_from_the_bulks_angstrom": 4.1, "k_mesh": [4, 2, 1], "largest_force_eV_per_angstrom": 0.068, "relaxation_settled": true, "thickest_mixed_layer_angstrom": 1.0, "contact_atoms": 86, "contact_atoms_over_3.6_angstrom_from_the_semiconductors": 49, "structure_from_the_learned_potential": {"lattice_angstrom": [[7.738, 0.0, 0.0], [0.0, 11.608, 0.0], [-0.149, 0.012, 35.469]], "species": ["Rh", "Rh", "Rh", "Si", "Si", "Si", "Si", "Si", "Si", "Si", "Si", "Si", "Si", "Rh", "Rh", "Si", "Rh", "Si", "Rh", "Rh", "Rh", "Rh", "Rh", "Rh", "Al", "Al", "Al", "Rh", "Al", "Al", "Al", "P", "P", "P", "P", "P", "P", "Al", "Al", "Al", "Al", "Al", "Al", "P", "P", "P", "P", "P", "P", "Al", "Al", "Al", "Al", "Al", "Al", "P", "P", "P", "P", "P", "P", "Al", "Al", "Al", "Al", "Al", "Al", "P", "P", "P", "P", "P", "P", "Al", "Al", "Al", "Al", "Al", "Al", "P", "P", "P", "P", "P", "P", "Al", "Al", "Al", "Al", "Al", "Al", "P", "P", "P", "P", "P", "P", "Al", "Al", "Al", "Al", "Al", "Al", "P", "P", "P", "P", "P", "P", "Al", "Al", "Al", "Al", "Al", "Al", "P", "P", "P", "P", "P", "P", "Al", "Rh", "Al", "Al", "Al", "Al", "Al", "P", "Rh", "Rh", "Si", "Rh", "Si", "Si", "Rh", "Rh", "Rh", "Rh", "Rh", "Rh", "Si", "Si", "Rh", "Rh", "Si", "Rh", "Si", "Si", "Si", "Si", "Si", "Si", "Si", "Si", "Si", "Rh", "Rh", "Rh", "Rh", "Rh", "Rh", "Rh", "Rh", "Rh", "Rh", "Rh", "Rh", "Si", "Si", "Si", "Si", "Si", "Si", "Si", "Si", "Si", "Si", "Si", "Si", "Rh", "Rh", "Rh", "Rh", "Rh", "Rh", "Rh", "Rh", "Rh"], "cartesian_positions_angstrom": [[6.109, 7.449, -15.316], [3.492, 3.636, -15.225], [0.904, 11.406, -15.188], [2.684, 6.007, -15.179], [0.109, 2.14, -15.168], [5.286, 9.88, -15.179], [2.656, 1.294, -14.579], [0.102, 9.027, -14.567], [5.259, 5.167, -14.587], [5.291, 2.256, -14.142], [0.216, 6.149, -14.073], [2.741, 10.054, -14.029], [4.393, 7.584, -13.72], [7.09, 3.843, -13.616], [4.584, 11.581, -13.568], [1.734, 3.786, -13.528], [2.002, 7.779, -13.541], [6.933, 11.54, -13.471], [5.976, 9.165, -12.958], [3.351, 5.405, -12.913], [0.807, 1.492, -12.78], [3.451, 2.426, -12.649], [6.115, 6.299, -12.625], [0.87, 10.189, -12.568], [0.212, 7.828, -11.779], [2.724, 11.647, -11.803], [5.07, 4.125, -11.83], [5.984, 1.845, -11.621], [3.451, 7.76, -11.472], [0.123, 3.881, -11.352], [5.454, 11.013, -11.287], [3.818, 1.72, -10.42], [0.326, 1.817, -10.386], [7.633, 9.779, -10.346], [3.814, 5.72, -10.324], [7.711, 5.938, -10.268], [3.764, 9.687, -10.164], [5.92, 1.872, -9.048], [5.766, 5.809, -8.923], [1.924, 5.81, -8.884], [1.787, 9.776, -8.834], [2.061, 1.971, -8.829], [5.772, 9.595, -8.823], [5.811, 3.809, -7.629], [5.828, 0.004, -7.567], [1.911, 7.772, -7.547], [1.932, 3.899, -7.501], [5.783, 7.685, -7.484], [1.955, 0.055, -7.461], [3.911, 0.004, -6.141], [3.901, 3.863, -6.167], [3.832, 7.743, -6.141], [-0.004, 0.012, -6.138], [-0.028, 3.861, -6.163], [0.001, 7.731, -6.14], [3.869, 1.935, -4.788], [3.869, 5.804, -4.788], [3.869, 9.673, -4.788], [0.0, 1.935, -4.788], [0.0, 5.804, -4.788], [0.0, 9.673, -4.788], [5.804, 9.673, -3.42], [5.804, 1.935, -3.42], [5.804, 5.804, -3.42], [1.935, 9.673, -3.42], [1.935, 1.935, -3.42], [1.935, 5.804, -3.42], [5.804, 11.608, -2.052], [5.804, 3.869, -2.052], [5.804, 7.738, -2.052], [1.935, 11.608, -2.052], [1.935, 3.869, -2.052], [1.935, 7.738, -2.052], [0.0, 7.738, -0.684], [0.0, 0.0, -0.684], [0.0, 3.869, -0.684], [3.869, 7.738, -0.684], [3.869, 0.0, -0.684], [3.869, 3.869, -0.684], [0.0, 9.673, 0.684], [0.0, 1.935, 0.684], [0.0, 5.804, 0.684], [3.869, 9.673, 0.684], [3.869, 1.935, 0.684], [3.869, 5.804, 0.684], [1.935, 5.804, 2.052], [1.935, 9.673, 2.052], [1.935, 1.935, 2.052], [5.804, 5.804, 2.052], [5.804, 9.673, 2.052], [5.804, 1.935, 2.052], [1.935, 7.738, 3.42], [1.935, 11.608, 3.42], [1.935, 3.869, 3.42], [5.804, 7.738, 3.42], [5.804, 11.608, 3.42], [5.804, 3.869, 3.42], [3.869, 3.869, 4.788], [3.869, 7.738, 4.788], [3.869, 0.0, 4.788], [7.738, 3.869, 4.788], [7.738, 7.738, 4.788], [7.738, 0.0, 4.788], [3.832, 5.788, 6.176], [3.833, 9.686, 6.171], [3.859, 1.939, 6.166], [7.76, 5.788, 6.148], [7.728, 9.677, 6.16], [7.792, 1.943, 6.14], [5.839, 1.952, 7.445], [5.811, 5.783, 7.458], [5.78, 9.642, 7.509], [1.902, 9.699, 7.569], [1.944, 1.956, 7.585], [1.902, 5.775, 7.603], [5.786, 7.678, 8.814], [5.932, 0.023, 8.819], [5.968, 3.872, 8.862], [1.901, 7.747, 8.923], [1.804, 0.04, 8.976], [1.972, 3.845, 9.047], [3.867, 0.02, 10.068], [5.654, 1.937, 10.235], [7.647, 7.948, 10.249], [3.869, 7.461, 10.259], [4.008, 4.064, 10.329], [0.035, 3.578, 10.525], [7.641, 0.156, 10.673], [4.697, 9.593, 11.181], [1.688, 1.875, 11.745], [6.936, 9.705, 11.941], [6.717, 5.856, 11.946], [4.401, 5.798, 11.96], [4.094, 1.883, 11.962], [1.53, 9.662, 12.05], [3.345, 11.155, 12.513], [0.692, 7.356, 12.573], [5.858, 3.469, 12.59], [3.363, 8.346, 12.764], [0.701, 4.462, 12.838], [5.937, 0.608, 12.86], [2.508, 6.037, 13.347], [7.722, 2.204, 13.378], [3.287, 3.629, 13.524], [0.771, 11.407, 13.592], [5.159, 9.923, 13.586], [5.894, 7.54, 13.69], [2.503, 1.364, 14.039], [7.697, 9.064, 14.178], [5.1, 5.175, 14.175], [7.713, 6.091, 14.567], [5.136, 2.23, 14.557], [2.557, 9.974, 14.581], [4.182, 7.684, 15.253], [6.763, 11.61, 15.198], [1.594, 3.829, 15.171], [1.827, 7.702, 15.167], [4.35, 11.572, 15.212], [6.937, 3.84, 15.226], [0.771, 1.53, 15.891], [3.347, 5.361, 15.882], [5.936, 9.279, 15.953], [0.769, 10.222, 16.25], [3.345, 2.466, 16.21], [5.926, 6.341, 16.285], [3.343, 9.446, 16.894], [5.918, 1.695, 16.877], [0.774, 5.601, 16.871], [2.551, 0.226, 16.92], [5.127, 4.077, 16.909], [7.737, 7.971, 16.93], [5.131, 11.0, 17.509], [7.713, 3.25, 17.481], [2.568, 7.118, 17.48], [7.716, 0.31, 17.939], [2.55, 4.155, 17.917], [5.15, 8.026, 17.924], [1.615, 9.652, 18.612], [4.18, 1.905, 18.575], [6.769, 5.755, 18.575], [6.968, 9.653, 18.606], [1.784, 1.896, 18.576], [4.329, 5.744, 18.569], [5.924, 3.454, 19.21], [0.798, 7.324, 19.26], [3.339, 11.191, 19.26], [5.921, 0.561, 19.56], [0.768, 4.405, 19.549], [3.372, 8.285, 19.546]]}, "structure_relaxed_in_r2scan": {"lattice_angstrom": [[7.738, 0.0, 0.0], [0.0, 11.608, 0.0], [-0.189, 0.017, 35.5]], "species": ["Rh", "Rh", "Rh", "Si", "Si", "Si", "Si", "Si", "Si", "Si", "Si", "Si", "Si", "Rh", "Rh", "Si", "Rh", "Si", "Rh", "Rh", "Rh", "Rh", "Rh", "Rh", "Al", "Al", "Al", "Rh", "Al", "Al", "Al", "P", "P", "P", "P", "P", "P", "Al", "Al", "Al", "Al", "Al", "Al", "P", "P", "P", "P", "P", "P", "Al", "Al", "Al", "Al", "Al", "Al", "P", "P", "P", "P", "P", "P", "Al", "Al", "Al", "Al", "Al", "Al", "P", "P", "P", "P", "P", "P", "Al", "Al", "Al", "Al", "Al", "Al", "P", "P", "P", "P", "P", "P", "Al", "Al", "Al", "Al", "Al", "Al", "P", "P", "P", "P", "P", "P", "Al", "Al", "Al", "Al", "Al", "Al", "P", "P", "P", "P", "P", "P", "Al", "Al", "Al", "Al", "Al", "Al", "P", "P", "P", "P", "P", "P", "Al", "Rh", "Al", "Al", "Al", "Al", "Al", "P", "Rh", "Rh", "Si", "Rh", "Si", "Si", "Rh", "Rh", "Rh", "Rh", "Rh", "Rh", "Si", "Si", "Rh", "Rh", "Si", "Rh", "Si", "Si", "Si", "Si", "Si", "Si", "Si", "Si", "Si", "Rh", "Rh", "Rh", "Rh", "Rh", "Rh", "Rh", "Rh", "Rh", "Rh", "Rh", "Rh", "Si", "Si", "Si", "Si", "Si", "Si", "Si", "Si", "Si", "Si", "Si", "Si", "Rh", "Rh", "Rh", "Rh", "Rh", "Rh", "Rh", "Rh", "Rh"], "cartesian_positions_angstrom": [[6.135, 7.442, -15.298], [3.514, 3.638, -15.249], [0.923, 11.374, -15.245], [2.712, 6.031, -15.184], [0.143, 2.163, -15.203], [5.299, 9.907, -15.206], [2.658, 1.275, -14.594], [0.142, 9.026, -14.598], [5.275, 5.163, -14.588], [5.3, 2.262, -14.166], [0.274, 6.134, -14.083], [2.774, 10.055, -14.042], [4.409, 7.611, -13.722], [7.072, 3.841, -13.602], [4.592, 11.606, -13.544], [1.736, 3.833, -13.545], [2.02, 7.786, -13.532], [6.942, 11.52, -13.552], [6.004, 9.189, -13.013], [3.388, 5.456, -12.918], [0.798, 1.488, -12.855], [3.436, 2.46, -12.692], [6.174, 6.308, -12.614], [0.889, 10.196, -12.605], [0.235, 7.857, -11.796], [2.74, 11.676, -11.807], [5.077, 4.121, -11.833], [5.954, 1.833, -11.604], [3.495, 7.798, -11.465], [0.154, 3.84, -11.35], [5.49, 10.951, -11.308], [3.785, 1.754, -10.442], [0.286, 1.753, -10.414], [7.614, 9.758, -10.347], [3.849, 5.74, -10.326], [7.676, 5.93, -10.31], [3.779, 9.693, -10.112], [5.897, 1.866, -9.048], [5.765, 5.804, -8.909], [1.918, 5.815, -8.929], [1.781, 9.796, -8.843], [2.024, 1.979, -8.867], [5.773, 9.574, -8.802], [5.809, 3.803, -7.618], [5.818, -0.005, -7.563], [1.907, 7.771, -7.566], [1.92, 3.908, -7.527], [5.788, 7.669, -7.463], [1.94, 0.075, -7.467], [3.899, 0.003, -6.152], [3.889, 3.865, -6.181], [3.826, 7.742, -6.15], [-0.014, 0.015, -6.147], [-0.028, 3.862, -6.171], [0.009, 7.727, -6.142], [3.869, 1.935, -4.788], [3.869, 5.804, -4.788], [3.869, 9.673, -4.788], [0.0, 1.935, -4.788], [0.0, 5.804, -4.788], [0.0, 9.673, -4.788], [5.804, 9.673, -3.42], [5.804, 1.935, -3.42], [5.804, 5.804, -3.42], [1.935, 9.673, -3.42], [1.935, 1.935, -3.42], [1.935, 5.804, -3.42], [5.804, 11.608, -2.052], [5.804, 3.869, -2.052], [5.804, 7.738, -2.052], [1.935, 11.608, -2.052], [1.935, 3.869, -2.052], [1.935, 7.738, -2.052], [0.0, 7.738, -0.684], [0.0, 0.0, -0.684], [0.0, 3.869, -0.684], [3.869, 7.738, -0.684], [3.869, 0.0, -0.684], [3.869, 3.869, -0.684], [0.0, 9.673, 0.684], [0.0, 1.935, 0.684], [0.0, 5.804, 0.684], [3.869, 9.673, 0.684], [3.869, 1.935, 0.684], [3.869, 5.804, 0.684], [1.935, 5.804, 2.052], [1.935, 9.673, 2.052], [1.935, 1.935, 2.052], [5.804, 5.804, 2.052], [5.804, 9.673, 2.052], [5.804, 1.935, 2.052], [1.935, 7.738, 3.42], [1.935, 11.608, 3.42], [1.935, 3.869, 3.42], [5.804, 7.738, 3.42], [5.804, 11.608, 3.42], [5.804, 3.869, 3.42], [3.869, 3.869, 4.788], [3.869, 7.738, 4.788], [3.869, 0.0, 4.788], [7.738, 3.869, 4.788], [7.738, 7.738, 4.788], [7.738, 0.0, 4.788], [3.849, 5.788, 6.176], [3.852, 9.685, 6.171], [3.863, 1.937, 6.172], [7.77, 5.79, 6.138], [7.746, 9.673, 6.143], [7.77, 1.944, 6.148], [5.828, 1.953, 7.495], [5.834, 5.776, 7.466], [5.812, 9.649, 7.496], [1.912, 9.692, 7.561], [1.936, 1.95, 7.575], [1.91, 5.772, 7.586], [5.813, 7.686, 8.804], [5.942, -0.018, 8.859], [5.959, 3.903, 8.916], [1.906, 7.739, 8.909], [1.783, 0.029, 8.957], [1.959, 3.843, 9.019], [3.845, 0.026, 10.043], [5.631, 1.932, 10.196], [7.666, 7.923, 10.261], [3.892, 7.455, 10.21], [3.962, 4.038, 10.35], [0.069, 3.545, 10.52], [7.665, 0.181, 10.713], [4.682, 9.582, 11.171], [1.67, 1.85, 11.798], [6.933, 9.675, 11.947], [6.663, 5.833, 11.959], [4.319, 5.807, 11.947], [4.102, 1.875, 11.975], [1.519, 9.678, 11.983], [3.326, 11.163, 12.497], [0.678, 7.344, 12.597], [5.877, 3.501, 12.579], [3.342, 8.377, 12.777], [0.721, 4.478, 12.844], [5.945, 0.624, 12.913], [2.522, 6.06, 13.44], [7.726, 2.223, 13.43], [3.313, 3.618, 13.505], [0.78, 11.383, 13.571], [5.173, 9.954, 13.582], [5.891, 7.538, 13.641], [2.515, 1.344, 14.087], [7.714, 9.062, 14.179], [5.117, 5.189, 14.164], [7.702, 6.102, 14.591], [5.137, 2.258, 14.563], [2.543, 9.991, 14.601], [4.186, 7.676, 15.252], [6.758, 11.599, 15.205], [1.597, 3.831, 15.159], [1.821, 7.712, 15.175], [4.337, 11.584, 15.205], [6.938, 3.85, 15.225], [0.75, 1.54, 15.86], [3.329, 5.367, 15.867], [5.915, 9.284, 15.911], [0.749, 10.231, 16.281], [3.323, 2.48, 16.222], [5.917, 6.35, 16.292], [3.328, 9.446, 16.89], [5.902, 1.695, 16.876], [0.763, 5.589, 16.879], [2.536, 0.237, 16.932], [5.119, 4.088, 16.915], [7.72, 7.976, 16.932], [5.117, 11.009, 17.509], [7.704, 3.255, 17.494], [2.56, 7.112, 17.493], [7.698, 0.318, 17.953], [2.543, 4.179, 17.945], [5.145, 8.043, 17.946], [1.597, 9.652, 18.612], [4.164, 1.91, 18.587], [6.765, 5.761, 18.585], [6.926, 9.651, 18.607], [1.761, 1.913, 18.577], [4.34, 5.764, 18.592], [5.908, 3.466, 19.207], [0.777, 7.346, 19.252], [3.319, 11.212, 19.258], [5.904, 0.576, 19.593], [0.754, 4.432, 19.595], [3.36, 8.298, 19.562]]}}, {"contact_face": "(100)", "contact_strains_percent": [4.5, 4.5], "area_angstrom2": 119.8, "formula": "Al72P64Rh55Si46", "electron_barrier_eV": 0.97, "hole_barrier_eV": 1.29, "interface_energy_J_per_m2": 1.5, "rough_electron_barriers_at_the_semiconductors_upper_and_lower_faces_from_the_field_in_its_middle_eV": [1.09, 0.85], "k_mesh": [2, 2, 1], "largest_force_eV_per_angstrom": 0.061, "relaxation_settled": true, "thickest_mixed_layer_angstrom": 1.5, "contact_atoms": 101, "contact_atoms_over_3.6_angstrom_from_the_semiconductors": 50, "structure_from_the_learned_potential": {"lattice_angstrom": [[7.738, 7.738, 0.0], [-7.738, 7.738, 0.0], [3.335, 4.195, 34.884]], "species": ["Rh", "Rh", "Rh", "Rh", "Rh", "Si", "Si", "Si", "Si", "Si", "Rh", "Si", "Rh", "Si", "Si", "Rh", "Si", "Rh", "Al", "Rh", "Rh", "Si", "Rh", "Rh", "Rh", "Rh", "Al", "Al", "Al", "Al", "Al", "Al", "Al", "P", "P", "P", "P", "P", "P", "P", "P", "Al", "Al", "Al", "Al", "Al", "Al", "Al", "Al", "P", "P", "P", "P", "P", "P", "P", "P", "Al", "Al", "Al", "Al", "Al", "Al", "Al", "Al", "P", "P", "P", "P", "P", "P", "P", "P", "Al", "Al", "Al", "Al", "Al", "Al", "Al", "Al", "P", "P", "P", "P", "P", "P", "P", "P", "Al", "Al", "Al", "Al", "Al", "Al", "Al", "Al", "P", "P", "P", "P", "P", "P", "P", "P", "Al", "Al", "Al", "Al", "Al", "Al", "Al", "Al", "P", "P", "P", "P", "P", "P", "P", "P", "Al", "Al", "Al", "Al", "Al", "Al", "Al", "Al", "P", "P", "P", "P", "P", "P", "P", "P", "Al", "Al", "Al", "Al", "Al", "Al", "Al", "Al", "P", "P", "P", "P", "P", "P", "P", "P", "Al", "Al", "Al", "Al", "Rh", "Al", "Al", "Al", "Rh", "Rh", "Rh", "Rh", "Si", "Si", "Al", "Si", "Si", "Si", "Rh", "Rh", "Si", "Rh", "Rh", "Rh", "Rh", "Rh", "Rh", "Si", "Si", "Rh", "Si", "Rh", "Si", "Si", "Si", "Si", "Si", "Si", "Si", "Rh", "Rh", "Rh", "Rh", "Rh", "Rh", "Rh", "Rh", "Rh", "Rh", "Si", "Si", "Si", "Si", "Si", "Si", "Si", "Si", "Si", "Si", "Rh", "Rh", "Rh", "Rh", "Rh", "Rh", "Rh", "Rh", "Rh", "Rh", "Si", "Si", "Si", "Si", "Si", "Si", "Si", "Si", "Si", "Si", "Rh", "Rh", "Rh", "Rh", "Rh"], "cartesian_positions_angstrom": [[-5.736, 8.744, -14.847], [3.689, 5.573, -14.777], [-1.051, 7.329, -14.701], [5.147, 10.241, -14.662], [0.665, 11.756, -14.499], [-0.132, 2.8, -14.668], [-3.091, 8.999, -14.486], [-1.605, 13.558, -14.414], [1.437, 7.516, -14.337], [3.135, 12.017, -14.244], [0.861, 5.309, -13.841], [4.416, 8.192, -13.733], [-3.818, 6.846, -13.795], [-6.415, 6.632, -13.75], [-0.303, 9.569, -13.647], [7.118, 8.158, -13.734], [2.652, 3.754, -13.743], [-2.09, 11.348, -13.565], [-1.847, 5.188, -13.577], [2.452, 9.727, -13.5], [-4.37, 9.618, -12.584], [1.056, 1.666, -12.567], [-0.855, 3.117, -12.446], [5.073, 6.465, -12.374], [2.219, 12.82, -12.233], [0.54, 7.85, -12.08], [-0.162, 11.668, -11.913], [4.387, 11.112, -11.881], [3.001, 7.858, -11.6], [0.182, 5.006, -11.624], [-3.352, 11.576, -11.523], [-4.076, 7.397, -11.495], [6.994, 7.67, -11.359], [0.069, 9.655, -10.534], [0.097, 13.473, -10.329], [-0.158, 2.02, -10.314], [3.915, 5.779, -10.304], [-3.898, 5.451, -10.286], [3.809, 9.577, -10.18], [-3.913, 9.516, -10.214], [0.081, 6.524, -10.042], [-1.826, 9.572, -9.037], [1.847, 9.742, -8.931], [-1.92, 5.826, -8.946], [-1.884, 13.478, -8.898], [1.844, 1.975, -8.933], [1.957, 13.486, -8.853], [5.728, 9.612, -8.84], [1.994, 5.91, -8.84], [-1.918, 3.876, -7.56], [-1.922, 11.513, -7.593], [-5.829, 7.756, -7.566], [1.929, 3.908, -7.56], [-1.971, 7.731, -7.532], [5.83, 7.674, -7.511], [1.978, 7.829, -7.483], [1.9, 11.599, -7.472], [0.014, -0.009, -6.146], [0.002, 3.876, -6.156], [-3.864, 3.872, -6.16], [-3.894, 7.752, -6.162], [3.885, 3.858, -6.183], [3.893, 7.745, -6.133], [-0.002, 7.735, -6.166], [-0.036, 11.601, -6.146], [0.0, 1.935, -4.788], [0.0, 5.804, -4.788], [-3.869, 5.804, -4.788], [-3.869, 9.673, -4.788], [3.869, 5.804, -4.788], [3.869, 9.673, -4.788], [0.0, 9.673, -4.788], [0.0, 13.542, -4.788], [1.935, 13.542, -3.42], [1.935, 1.935, -3.42], [5.804, 9.673, -3.42], [-1.935, 5.804, -3.42], [-1.935, 9.673, -3.42], [-1.935, 13.542, -3.42], [1.935, 5.804, -3.42], [1.935, 9.673, -3.42], [-5.804, 7.738, -2.052], [1.935, 3.869, -2.052], [-1.935, 3.869, -2.052], [-1.935, 7.738, -2.052], [-1.935, 11.608, -2.052], [5.804, 7.738, -2.052], [1.935, 7.738, -2.052], [1.935, 11.608, -2.052], [-3.869, 3.869, -0.684], [-3.869, 7.738, -0.684], [0.0, 0.0, -0.684], [0.0, 3.869, -0.684], [0.0, 7.738, -0.684], [0.0, 11.608, -0.684], [3.869, 3.869, -0.684], [3.869, 7.738, -0.684], [-3.869, 5.804, 0.684], [-3.869, 9.673, 0.684], [0.0, 1.935, 0.684], [0.0, 5.804, 0.684], [0.0, 9.673, 0.684], [0.0, 13.542, 0.684], [3.869, 5.804, 0.684], [3.869, 9.673, 0.684], [5.804, 9.673, 2.052], [-1.935, 5.804, 2.052], [-5.804, 5.804, 2.052], [1.935, 1.935, 2.052], [1.935, 5.804, 2.052], [1.935, 9.673, 2.052], [-1.935, 9.673, 2.052], [5.804, 5.804, 2.052], [-1.935, 3.869, 3.42], [-1.935, 7.738, 3.42], [-5.804, 7.738, 3.42], [1.935, 3.869, 3.42], [1.935, 7.738, 3.42], [1.935, 11.608, 3.42], [-1.935, 11.608, 3.42], [5.804, 7.738, 3.42], [0.0, 0.0, 4.788], [0.0, 3.869, 4.788], [-3.869, 3.869, 4.788], [-3.869, 7.738, 4.788], [3.869, 3.869, 4.788], [3.869, 7.738, 4.788], [0.0, 7.738, 4.788], [0.0, 11.608, 4.788], [-0.082, 1.91, 6.14], [-0.067, 5.844, 6.216], [-3.8, 5.801, 6.225], [-3.858, 9.665, 6.088], [3.905, 5.832, 6.064], [3.811, 9.646, 6.195], [-0.005, 9.638, 6.227], [0.097, 13.562, 6.166], [-5.824, 9.55, 7.36], [1.986, 5.939, 7.399], [5.837, 5.922, 7.402], [-2.0, 9.631, 7.543], [-2.001, 1.868, 7.575], [2.017, 13.524, 7.612], [-1.956, 5.926, 7.772], [1.916, 9.515, 7.684], [2.013, 3.866, 8.418], [-2.048, 11.719, 8.718], [1.992, 11.526, 8.873], [-1.797, 3.777, 9.055], [-5.611, 7.808, 8.937], [5.637, 7.659, 8.942], [-2.328, 7.952, 9.191], [1.904, 7.53, 9.116], [0.345, 4.551, 9.829], [-0.087, 11.392, 9.897], [-0.008, 15.774, 9.88], [-4.048, 11.397, 9.958], [-4.21, 8.502, 10.791], [3.538, 7.06, 10.875], [-3.07, 3.898, 11.064], [-1.024, 8.501, 11.101], [0.77, 6.708, 11.185], [-2.156, 12.91, 11.116], [2.178, 11.581, 11.267], [-0.682, 2.472, 11.194], [1.752, 2.376, 11.337], [0.438, 13.342, 11.46], [-4.665, 6.204, 11.84], [1.536, 9.25, 12.012], [6.041, 7.89, 12.125], [-2.967, 10.9, 12.185], [-0.393, 10.808, 12.26], [4.224, 9.414, 12.244], [-0.23, 4.781, 12.235], [2.884, 4.749, 12.154], [-2.039, 6.337, 12.179], [-6.72, 7.937, 12.242], [-2.328, 8.96, 13.308], [2.446, 7.455, 13.382], [-0.714, 13.718, 13.428], [-4.726, 8.753, 13.359], [-0.097, 7.212, 13.408], [0.882, 2.978, 13.456], [4.592, 5.801, 13.37], [-3.821, 4.347, 13.48], [-1.711, 2.727, 13.434], [1.419, 11.913, 13.502], [1.861, 4.977, 14.328], [-7.605, 8.013, 14.455], [-1.431, 10.992, 14.436], [-3.021, 6.453, 14.294], [3.234, 9.544, 14.387], [0.361, 9.316, 14.525], [-1.2, 4.824, 14.527], [5.053, 7.872, 14.543], [-4.173, 10.904, 14.473], [-5.81, 6.331, 14.523], [0.744, 6.644, 15.607], [-0.846, 2.089, 15.615], [-2.331, 12.886, 15.604], [-3.892, 8.207, 15.592], [2.221, 11.327, 15.653], [-1.47, 8.464, 15.728], [-3.033, 3.903, 15.765], [3.194, 6.972, 15.723], [1.663, 2.382, 15.743], [0.115, 13.154, 15.744], [1.354, 9.305, 16.678], [-0.202, 4.678, 16.66], [6.055, 7.799, 16.673], [-3.224, 10.825, 16.646], [-4.777, 6.249, 16.653], [-1.933, 6.386, 16.825], [4.18, 9.526, 16.782], [2.753, 4.806, 16.746], [-6.562, 7.999, 16.775], [-0.417, 11.022, 16.784], [2.321, 7.482, 17.882], [0.792, 2.948, 17.854], [-0.669, 13.746, 17.904], [-2.311, 9.027, 17.887], [-3.859, 4.474, 17.899], [-0.122, 7.224, 18.072], [-1.664, 2.586, 18.025], [4.586, 5.729, 17.913], [-4.687, 8.646, 18.138], [1.417, 11.963, 18.041], [1.696, 4.89, 18.897], [-7.532, 7.984, 18.957], [-1.491, 11.036, 18.902], [-2.925, 6.436, 19.027], [3.065, 9.594, 18.906], [0.39, 9.364, 18.997], [-1.169, 4.709, 19.071], [5.04, 7.875, 18.914], [-4.234, 10.811, 19.004], [-5.661, 6.395, 19.0]]}, "structure_relaxed_in_r2scan": {"lattice_angstrom": [[7.738, 7.738, 0.0], [-7.738, 7.738, 0.0], [3.324, 4.201, 34.818]], "species": ["Rh", "Rh", "Rh", "Rh", "Rh", "Si", "Si", "Si", "Si", "Si", "Rh", "Si", "Rh", "Si", "Si", "Rh", "Si", "Rh", "Al", "Rh", "Rh", "Si", "Rh", "Rh", "Rh", "Rh", "Al", "Al", "Al", "Al", "Al", "Al", "Al", "P", "P", "P", "P", "P", "P", "P", "P", "Al", "Al", "Al", "Al", "Al", "Al", "Al", "Al", "P", "P", "P", "P", "P", "P", "P", "P", "Al", "Al", "Al", "Al", "Al", "Al", "Al", "Al", "P", "P", "P", "P", "P", "P", "P", "P", "Al", "Al", "Al", "Al", "Al", "Al", "Al", "Al", "P", "P", "P", "P", "P", "P", "P", "P", "Al", "Al", "Al", "Al", "Al", "Al", "Al", "Al", "P", "P", "P", "P", "P", "P", "P", "P", "Al", "Al", "Al", "Al", "Al", "Al", "Al", "Al", "P", "P", "P", "P", "P", "P", "P", "P", "Al", "Al", "Al", "Al", "Al", "Al", "Al", "Al", "P", "P", "P", "P", "P", "P", "P", "P", "Al", "Al", "Al", "Al", "Al", "Al", "Al", "Al", "P", "P", "P", "P", "P", "P", "P", "P", "Al", "Al", "Al", "Al", "Rh", "Al", "Al", "Al", "Rh", "Rh", "Rh", "Rh", "Si", "Si", "Al", "Si", "Si", "Si", "Rh", "Rh", "Si", "Rh", "Rh", "Rh", "Rh", "Rh", "Rh", "Si", "Si", "Rh", "Si", "Rh", "Si", "Si", "Si", "Si", "Si", "Si", "Si", "Rh", "Rh", "Rh", "Rh", "Rh", "Rh", "Rh", "Rh", "Rh", "Rh", "Si", "Si", "Si", "Si", "Si", "Si", "Si", "Si", "Si", "Si", "Rh", "Rh", "Rh", "Rh", "Rh", "Rh", "Rh", "Rh", "Rh", "Rh", "Si", "Si", "Si", "Si", "Si", "Si", "Si", "Si", "Si", "Si", "Rh", "Rh", "Rh", "Rh", "Rh"], "cartesian_positions_angstrom": [[-5.777, 8.728, -14.826], [3.702, 5.553, -14.745], [-1.09, 7.343, -14.668], [5.084, 10.321, -14.575], [0.693, 11.762, -14.44], [-0.106, 2.753, -14.646], [-3.087, 8.97, -14.475], [-1.596, 13.537, -14.396], [1.405, 7.551, -14.374], [3.126, 12.017, -14.268], [0.881, 5.36, -13.83], [4.44, 8.206, -13.736], [-3.849, 6.804, -13.786], [-6.426, 6.612, -13.761], [-0.3, 9.552, -13.634], [7.084, 8.14, -13.735], [2.628, 3.762, -13.71], [-2.069, 11.325, -13.544], [-1.831, 5.172, -13.576], [2.403, 9.645, -13.532], [-4.378, 9.622, -12.576], [1.037, 1.628, -12.542], [-0.849, 3.102, -12.444], [5.076, 6.482, -12.357], [2.213, 12.852, -12.182], [0.519, 7.841, -12.042], [-0.165, 11.647, -11.89], [4.367, 11.13, -11.915], [2.992, 7.834, -11.61], [0.232, 4.971, -11.614], [-3.384, 11.596, -11.534], [-4.099, 7.43, -11.464], [6.98, 7.68, -11.333], [0.079, 9.67, -10.511], [0.094, 13.476, -10.307], [-0.123, 2.021, -10.31], [3.895, 5.783, -10.292], [-3.927, 5.453, -10.284], [3.8, 9.581, -10.216], [-3.881, 9.535, -10.205], [0.075, 6.496, -10.025], [-1.817, 9.58, -9.02], [1.858, 9.746, -8.931], [-1.934, 5.816, -8.95], [-1.896, 13.473, -8.902], [1.868, 1.976, -8.923], [1.953, 13.508, -8.841], [5.723, 9.611, -8.867], [1.989, 5.906, -8.826], [-1.926, 3.868, -7.571], [-1.915, 11.518, -7.581], [-5.825, 7.764, -7.554], [1.935, 3.907, -7.548], [-1.967, 7.722, -7.533], [5.827, 7.677, -7.523], [1.973, 7.831, -7.484], [1.909, 11.608, -7.476], [0.009, -0.006, -6.149], [-0.002, 3.874, -6.165], [-3.86, 3.871, -6.162], [-3.889, 7.753, -6.161], [3.887, 3.858, -6.18], [3.892, 7.746, -6.139], [-0.002, 7.733, -6.167], [-0.026, 11.603, -6.145], [0.0, 1.935, -4.788], [0.0, 5.804, -4.788], [-3.869, 5.804, -4.788], [-3.869, 9.673, -4.788], [3.869, 5.804, -4.788], [3.869, 9.673, -4.788], [0.0, 9.673, -4.788], [0.0, 13.542, -4.788], [1.935, 13.542, -3.42], [1.935, 1.935, -3.42], [5.804, 9.673, -3.42], [-1.935, 5.804, -3.42], [-1.935, 9.673, -3.42], [-1.935, 13.542, -3.42], [1.935, 5.804, -3.42], [1.935, 9.673, -3.42], [-5.804, 7.738, -2.052], [1.935, 3.869, -2.052], [-1.935, 3.869, -2.052], [-1.935, 7.738, -2.052], [-1.935, 11.608, -2.052], [5.804, 7.738, -2.052], [1.935, 7.738, -2.052], [1.935, 11.608, -2.052], [-3.869, 3.869, -0.684], [-3.869, 7.738, -0.684], [0.0, 0.0, -0.684], [0.0, 3.869, -0.684], [0.0, 7.738, -0.684], [0.0, 11.608, -0.684], [3.869, 3.869, -0.684], [3.869, 7.738, -0.684], [-3.869, 5.804, 0.684], [-3.869, 9.673, 0.684], [0.0, 1.935, 0.684], [0.0, 5.804, 0.684], [0.0, 9.673, 0.684], [0.0, 13.542, 0.684], [3.869, 5.804, 0.684], [3.869, 9.673, 0.684], [5.804, 9.673, 2.052], [-1.935, 5.804, 2.052], [-5.804, 5.804, 2.052], [1.935, 1.935, 2.052], [1.935, 5.804, 2.052], [1.935, 9.673, 2.052], [-1.935, 9.673, 2.052], [5.804, 5.804, 2.052], [-1.935, 3.869, 3.42], [-1.935, 7.738, 3.42], [-5.804, 7.738, 3.42], [1.935, 3.869, 3.42], [1.935, 7.738, 3.42], [1.935, 11.608, 3.42], [-1.935, 11.608, 3.42], [5.804, 7.738, 3.42], [0.0, 0.0, 4.788], [0.0, 3.869, 4.788], [-3.869, 3.869, 4.788], [-3.869, 7.738, 4.788], [3.869, 3.869, 4.788], [3.869, 7.738, 4.788], [0.0, 7.738, 4.788], [0.0, 11.608, 4.788], [-0.103, 1.908, 6.152], [-0.069, 5.845, 6.213], [-3.798, 5.803, 6.222], [-3.855, 9.667, 6.091], [3.893, 5.827, 6.067], [3.817, 9.647, 6.196], [0.007, 9.644, 6.221], [0.094, 13.562, 6.158], [-5.83, 9.556, 7.353], [1.974, 5.969, 7.41], [5.832, 5.898, 7.384], [-1.988, 9.624, 7.538], [-2.019, 1.864, 7.607], [2.015, 13.542, 7.608], [-1.946, 5.923, 7.772], [1.933, 9.519, 7.691], [1.996, 3.88, 8.409], [-2.05, 11.704, 8.698], [2.001, 11.547, 8.864], [-1.787, 3.778, 9.063], [-5.632, 7.826, 8.935], [5.618, 7.616, 8.946], [-2.291, 7.942, 9.171], [1.935, 7.551, 9.151], [0.351, 4.51, 9.865], [-0.075, 11.329, 9.869], [-0.013, 15.704, 9.899], [-4.045, 11.346, 9.907], [-4.182, 8.554, 10.793], [3.668, 7.085, 10.79], [-3.044, 3.969, 11.075], [-1.017, 8.48, 11.096], [0.778, 6.695, 11.218], [-2.161, 12.745, 11.062], [2.193, 11.569, 11.268], [-0.673, 2.45, 11.194], [1.783, 2.399, 11.351], [0.43, 13.297, 11.454], [-4.688, 6.21, 11.837], [1.544, 9.217, 11.988], [6.161, 8.036, 12.211], [-3.018, 10.787, 12.116], [-0.359, 10.778, 12.251], [4.24, 9.425, 12.199], [-0.288, 4.774, 12.233], [2.869, 4.718, 12.121], [-2.096, 6.328, 12.171], [-6.675, 7.943, 12.24], [-2.284, 8.935, 13.342], [2.502, 7.402, 13.355], [-0.766, 13.732, 13.378], [-4.704, 8.716, 13.366], [-0.121, 7.196, 13.409], [0.867, 2.999, 13.444], [4.578, 5.806, 13.305], [-3.841, 4.279, 13.511], [-1.744, 2.769, 13.428], [1.417, 11.874, 13.512], [1.867, 5.014, 14.287], [-7.615, 8.023, 14.433], [-1.452, 11.016, 14.384], [-3.067, 6.445, 14.284], [3.209, 9.581, 14.344], [0.452, 9.308, 14.473], [-1.218, 4.864, 14.507], [5.076, 7.907, 14.498], [-4.186, 10.868, 14.423], [-5.797, 6.312, 14.482], [0.743, 6.687, 15.61], [-0.88, 2.133, 15.606], [-2.365, 12.938, 15.593], [-3.877, 8.229, 15.605], [2.182, 11.406, 15.715], [-1.427, 8.505, 15.737], [-3.017, 3.864, 15.769], [3.216, 6.973, 15.717], [1.652, 2.393, 15.723], [0.096, 13.151, 15.72], [1.406, 9.293, 16.638], [-0.175, 4.686, 16.615], [6.078, 7.79, 16.633], [-3.21, 10.816, 16.593], [-4.775, 6.213, 16.62], [-1.953, 6.385, 16.811], [4.102, 9.475, 16.706], [2.721, 4.768, 16.679], [-6.598, 7.978, 16.704], [-0.516, 10.97, 16.669], [2.319, 7.409, 17.915], [0.774, 2.919, 17.829], [-0.654, 13.678, 17.924], [-2.293, 9.006, 17.916], [-3.839, 4.424, 17.919], [-0.138, 7.264, 18.042], [-1.706, 2.563, 17.99], [4.543, 5.76, 17.873], [-4.686, 8.632, 18.078], [1.353, 11.933, 18.001], [1.66, 4.908, 18.842], [-7.55, 7.985, 18.89], [-1.475, 11.065, 18.842], [-2.946, 6.429, 18.985], [3.058, 9.588, 18.861], [0.45, 9.45, 18.906], [-1.111, 4.702, 18.994], [5.077, 7.916, 18.863], [-4.25, 10.801, 18.944], [-5.629, 6.416, 18.936]]}}, {"contact_face": "(100)", "contact_strains_percent": [4.5, 4.5], "area_angstrom2": 119.8, "formula": "Al71P64Rh56Si48", "electron_barrier_eV": 0.96, "hole_barrier_eV": 1.3, "interface_energy_J_per_m2": 1.52, "rough_electron_barriers_at_the_semiconductors_upper_and_lower_faces_from_the_field_in_its_middle_eV": [1.05, 0.86], "k_mesh": [2, 2, 1], "largest_force_eV_per_angstrom": 0.104, "relaxation_settled": true, "thickest_mixed_layer_angstrom": 1.7, "contact_atoms": 104, "contact_atoms_over_3.6_angstrom_from_the_semiconductors": 54, "structure_from_the_learned_potential": {"lattice_angstrom": [[7.738, 7.738, 0.0], [-7.738, 7.738, 0.0], [-1.316, -3.016, 34.891]], "species": ["Rh", "Rh", "Rh", "Rh", "Rh", "Si", "Si", "Si", "Si", "Si", "Si", "Si", "Si", "Rh", "Rh", "Rh", "Si", "Rh", "Si", "Rh", "Rh", "Rh", "Rh", "Si", "Al", "Rh", "Rh", "Al", "Al", "Al", "Si", "Al", "Al", "Al", "P", "P", "P", "P", "P", "P", "P", "P", "Al", "Al", "Al", "Al", "Al", "Al", "Al", "Al", "P", "P", "P", "P", "P", "P", "P", "P", "Al", "Al", "Al", "Al", "Al", "Al", "Al", "Al", "P", "P", "P", "P", "P", "P", "P", "P", "Al", "Al", "Al", "Al", "Al", "Al", "Al", "Al", "P", "P", "P", "P", "P", "P", "P", "P", "Al", "Al", "Al", "Al", "Al", "Al", "Al", "Al", "P", "P", "P", "P", "P", "P", "P", "P", "Al", "Al", "Al", "Al", "Al", "Al", "Al", "Al", "P", "P", "P", "P", "P", "P", "P", "P", "Al", "Al", "Al", "Al", "Al", "Al", "Al", "Al", "P", "P", "P", "P", "P", "P", "P", "P", "Al", "Al", "Al", "Al", "Al", "Al", "Al", "Al", "P", "P", "P", "P", "P", "P", "P", "P", "Al", "Al", "Al", "Rh", "Al", "Al", "Rh", "Al", "Rh", "Rh", "Al", "Rh", "Rh", "Si", "Si", "Al", "Si", "Si", "Si", "Rh", "Si", "Rh", "Rh", "Rh", "Rh", "Rh", "Rh", "Rh", "Si", "Si", "Rh", "Si", "Rh", "Si", "Si", "Si", "Si", "Si", "Si", "Si", "Rh", "Rh", "Rh", "Rh", "Rh", "Rh", "Rh", "Rh", "Rh", "Rh", "Si", "Si", "Si", "Si", "Si", "Si", "Si", "Si", "Si", "Si", "Rh", "Rh", "Rh", "Rh", "Rh", "Rh", "Rh", "Rh", "Rh", "Rh", "Si", "Si", "Si", "Si", "Si", "Si", "Si", "Si", "Si", "Si", "Rh", "Rh", "Rh", "Rh", "Rh"], "cartesian_positions_angstrom": [[-3.094, 4.778, -14.852], [1.573, 3.16, -14.841], [3.001, 7.843, -14.776], [-0.022, 14.021, -14.741], [-1.338, 9.345, -14.683], [3.285, 5.275, -14.622], [4.897, 10.018, -14.621], [-5.964, 8.521, -14.495], [-1.02, 6.958, -14.519], [0.335, 11.49, -14.402], [-0.52, 3.922, -13.948], [-3.46, 10.1, -13.754], [-5.009, 5.771, -13.792], [1.077, 5.789, -13.793], [2.7, 10.589, -13.71], [-3.279, 7.487, -13.714], [1.027, 8.782, -13.68], [-0.449, 1.332, -13.678], [5.804, 7.099, -13.629], [-1.88, 11.971, -13.501], [3.888, 6.27, -12.596], [-2.333, 3.368, -12.527], [1.023, 12.694, -12.46], [-2.231, 5.735, -12.509], [3.928, 8.73, -12.41], [-5.261, 9.393, -12.432], [-0.503, 7.56, -12.11], [-7.092, 7.432, -12.106], [1.731, 6.732, -11.697], [-3.396, 11.668, -11.542], [-0.671, 11.428, -11.457], [3.174, 11.869, -11.516], [-0.062, 3.771, -11.491], [-3.736, 7.768, -11.376], [-0.156, 9.453, -10.47], [0.18, 1.698, -10.417], [3.973, 9.887, -10.369], [0.054, 13.441, -10.335], [-0.057, 5.848, -10.282], [3.832, 5.857, -10.248], [-3.915, 9.786, -10.182], [-3.92, 5.886, -10.028], [1.864, 9.694, -9.081], [-1.82, 1.908, -9.003], [5.81, 5.825, -8.975], [-1.91, 9.636, -8.899], [1.907, 1.932, -8.829], [1.925, 5.808, -8.846], [1.85, 13.545, -8.772], [-1.943, 5.8, -8.774], [1.939, 7.8, -7.594], [5.826, 7.746, -7.578], [-1.924, 11.621, -7.581], [1.912, 11.539, -7.552], [-1.892, 3.807, -7.541], [1.912, 3.882, -7.499], [-5.828, 7.752, -7.454], [-1.927, 7.75, -7.473], [-0.028, 0.006, -6.134], [-0.003, 3.867, -6.125], [-3.866, 3.847, -6.176], [-3.873, 7.739, -6.126], [3.89, 3.87, -6.164], [3.877, 7.75, -6.186], [0.03, 7.752, -6.148], [-0.013, 11.6, -6.159], [0.0, 1.935, -4.788], [0.0, 5.804, -4.788], [-3.869, 5.804, -4.788], [-3.869, 9.673, -4.788], [3.869, 5.804, -4.788], [3.869, 9.673, -4.788], [0.0, 9.673, -4.788], [0.0, 13.542, -4.788], [1.935, 13.542, -3.42], [1.935, 1.935, -3.42], [5.804, 9.673, -3.42], [-1.935, 5.804, -3.42], [-1.935, 9.673, -3.42], [-1.935, 13.542, -3.42], [1.935, 5.804, -3.42], [1.935, 9.673, -3.42], [-5.804, 7.738, -2.052], [1.935, 3.869, -2.052], [-1.935, 3.869, -2.052], [-1.935, 7.738, -2.052], [-1.935, 11.608, -2.052], [5.804, 7.738, -2.052], [1.935, 7.738, -2.052], [1.935, 11.608, -2.052], [-3.869, 3.869, -0.684], [-3.869, 7.738, -0.684], [0.0, 0.0, -0.684], [0.0, 3.869, -0.684], [0.0, 7.738, -0.684], [0.0, 11.608, -0.684], [3.869, 3.869, -0.684], [3.869, 7.738, -0.684], [-3.869, 5.804, 0.684], [-3.869, 9.673, 0.684], [0.0, 1.935, 0.684], [0.0, 5.804, 0.684], [0.0, 9.673, 0.684], [0.0, 13.542, 0.684], [3.869, 5.804, 0.684], [3.869, 9.673, 0.684], [5.804, 9.673, 2.052], [-1.935, 5.804, 2.052], [-5.804, 5.804, 2.052], [1.935, 1.935, 2.052], [1.935, 5.804, 2.052], [1.935, 9.673, 2.052], [-1.935, 9.673, 2.052], [5.804, 5.804, 2.052], [-1.935, 3.869, 3.42], [-1.935, 7.738, 3.42], [-5.804, 7.738, 3.42], [1.935, 3.869, 3.42], [1.935, 7.738, 3.42], [1.935, 11.608, 3.42], [-1.935, 11.608, 3.42], [5.804, 7.738, 3.42], [0.0, 0.0, 4.788], [0.0, 3.869, 4.788], [-3.869, 3.869, 4.788], [-3.869, 7.738, 4.788], [3.869, 3.869, 4.788], [3.869, 7.738, 4.788], [0.0, 7.738, 4.788], [0.0, 11.608, 4.788], [-0.086, 1.929, 6.148], [0.106, 5.813, 6.112], [-3.895, 5.813, 6.095], [-3.87, 9.659, 6.174], [3.967, 5.836, 6.229], [3.828, 9.642, 6.237], [0.037, 9.642, 6.199], [-0.078, 13.558, 6.133], [-1.895, 5.652, 7.312], [-5.863, 5.935, 7.403], [1.865, 1.99, 7.458], [-1.911, 9.581, 7.546], [2.018, 6.043, 7.565], [5.768, 9.398, 7.617], [1.912, 9.755, 7.702], [-1.863, 13.49, 7.73], [1.931, 4.012, 8.732], [-2.032, 3.731, 8.684], [-5.998, 7.835, 8.795], [-1.826, 7.428, 8.822], [1.786, 11.898, 8.868], [-1.766, 11.444, 8.953], [2.039, 7.868, 9.223], [5.968, 7.586, 9.344], [-3.924, 8.203, 9.709], [-3.91, 4.64, 9.815], [-0.122, 4.167, 9.945], [0.078, 6.76, 9.944], [-3.8, 10.962, 9.924], [3.758, 6.949, 10.875], [-7.14, 7.836, 10.901], [0.622, 12.868, 10.906], [-2.791, 6.534, 11.057], [2.165, 4.675, 11.13], [-1.014, 8.58, 11.101], [3.396, 9.542, 11.233], [-1.162, 11.063, 11.25], [2.006, 2.053, 11.422], [-2.503, 3.323, 11.555], [5.959, 8.577, 11.712], [-4.948, 7.081, 11.96], [1.229, 10.412, 11.987], [-0.159, 5.816, 12.046], [-3.403, 9.189, 12.042], [-3.3, 12.106, 12.128], [-0.137, 2.847, 12.14], [-1.607, 13.749, 12.124], [3.069, 12.207, 12.224], [1.525, 7.524, 12.198], [-1.91, 4.82, 13.277], [1.022, 13.987, 13.333], [4.136, 7.785, 13.363], [0.678, 0.907, 13.339], [-2.266, 7.337, 13.354], [-0.566, 9.379, 13.425], [2.413, 5.7, 13.393], [2.581, 3.17, 13.442], [3.723, 10.207, 13.452], [-0.701, 11.928, 13.426], [-3.071, 10.025, 14.321], [6.17, 6.984, 14.258], [1.541, 8.53, 14.304], [0.034, 3.853, 14.333], [-4.66, 5.482, 14.348], [1.435, 11.343, 14.448], [-4.808, 8.244, 14.412], [-1.773, 2.149, 14.437], [4.535, 5.156, 14.472], [-0.128, 6.754, 14.464], [-1.32, 11.051, 15.599], [-7.578, 7.929, 15.531], [3.307, 9.445, 15.627], [1.808, 4.852, 15.589], [-2.828, 6.409, 15.519], [0.518, 13.208, 15.673], [2.079, 2.348, 15.692], [-2.526, 3.99, 15.665], [3.614, 6.99, 15.684], [-1.002, 8.58, 15.724], [1.325, 10.433, 16.635], [-4.824, 7.276, 16.578], [5.916, 8.845, 16.562], [-3.336, 11.902, 16.647], [-0.217, 5.74, 16.594], [-1.608, 13.676, 16.742], [-0.058, 2.866, 16.694], [3.065, 12.193, 16.72], [1.49, 7.494, 16.732], [-3.145, 9.046, 16.754], [-0.415, 9.451, 17.852], [1.128, 14.12, 17.771], [4.161, 7.825, 17.842], [2.604, 3.166, 17.875], [-1.994, 4.808, 17.832], [-0.797, 11.856, 18.002], [0.822, 1.036, 17.943], [3.87, 10.316, 17.919], [2.302, 5.639, 17.987], [-2.295, 7.232, 18.016], [-3.125, 10.053, 18.969], [6.164, 6.932, 18.875], [1.537, 8.52, 18.876], [-0.02, 3.853, 18.859], [-4.586, 5.532, 18.867], [1.374, 11.531, 18.994], [-4.732, 8.205, 19.021], [-1.748, 2.053, 18.874], [4.433, 5.135, 19.005], [-0.158, 6.747, 18.951]]}, "structure_relaxed_in_r2scan": {"lattice_angstrom": [[7.738, 7.738, 0.0], [-7.738, 7.738, 0.0], [-1.446, -3.122, 34.853]], "species": ["Rh", "Rh", "Rh", "Rh", "Rh", "Si", "Si", "Si", "Si", "Si", "Si", "Si", "Si", "Rh", "Rh", "Rh", "Si", "Rh", "Si", "Rh", "Rh", "Rh", "Rh", "Si", "Al", "Rh", "Rh", "Al", "Al", "Al", "Si", "Al", "Al", "Al", "P", "P", "P", "P", "P", "P", "P", "P", "Al", "Al", "Al", "Al", "Al", "Al", "Al", "Al", "P", "P", "P", "P", "P", "P", "P", "P", "Al", "Al", "Al", "Al", "Al", "Al", "Al", "Al", "P", "P", "P", "P", "P", "P", "P", "P", "Al", "Al", "Al", "Al", "Al", "Al", "Al", "Al", "P", "P", "P", "P", "P", "P", "P", "P", "Al", "Al", "Al", "Al", "Al", "Al", "Al", "Al", "P", "P", "P", "P", "P", "P", "P", "P", "Al", "Al", "Al", "Al", "Al", "Al", "Al", "Al", "P", "P", "P", "P", "P", "P", "P", "P", "Al", "Al", "Al", "Al", "Al", "Al", "Al", "Al", "P", "P", "P", "P", "P", "P", "P", "P", "Al", "Al", "Al", "Al", "Al", "Al", "Al", "Al", "P", "P", "P", "P", "P", "P", "P", "P", "Al", "Al", "Al", "Rh", "Al", "Al", "Rh", "Al", "Rh", "Rh", "Al", "Rh", "Rh", "Si", "Si", "Al", "Si", "Si", "Si", "Rh", "Si", "Rh", "Rh", "Rh", "Rh", "Rh", "Rh", "Rh", "Si", "Si", "Rh", "Si", "Rh", "Si", "Si", "Si", "Si", "Si", "Si", "Si", "Rh", "Rh", "Rh", "Rh", "Rh", "Rh", "Rh", "Rh", "Rh", "Rh", "Si", "Si", "Si", "Si", "Si", "Si", "Si", "Si", "Si", "Si", "Rh", "Rh", "Rh", "Rh", "Rh", "Rh", "Rh", "Rh", "Rh", "Rh", "Si", "Si", "Si", "Si", "Si", "Si", "Si", "Si", "Si", "Si", "Rh", "Rh", "Rh", "Rh", "Rh"], "cartesian_positions_angstrom": [[-2.968, 4.927, -14.872], [1.702, 3.393, -14.82], [3.211, 8.045, -14.743], [0.109, 14.09, -14.653], [-1.12, 9.501, -14.62], [3.403, 5.41, -14.64], [5.038, 10.079, -14.582], [-5.804, 8.682, -14.62], [-0.9, 7.1, -14.555], [0.441, 11.634, -14.207], [-0.384, 4.202, -13.991], [-3.281, 10.163, -13.783], [-4.89, 5.895, -13.837], [1.207, 6.058, -13.878], [2.756, 10.77, -13.688], [-3.156, 7.658, -13.761], [1.157, 8.865, -13.685], [-0.226, 1.471, -13.726], [5.934, 7.276, -13.619], [-1.878, 12.02, -13.427], [4.02, 6.379, -12.61], [-2.094, 3.493, -12.613], [1.295, 12.94, -12.304], [-2.005, 5.909, -12.54], [4.055, 8.889, -12.396], [-5.179, 9.659, -12.522], [-0.32, 7.65, -12.09], [-7.262, 7.642, -11.873], [1.891, 6.891, -11.641], [-3.686, 11.66, -11.669], [-0.507, 11.537, -11.583], [3.388, 11.833, -11.479], [0.382, 3.303, -11.706], [-4.2, 7.566, -11.546], [-0.142, 9.541, -10.532], [-0.008, 1.618, -10.126], [3.851, 9.818, -10.248], [-0.008, 13.444, -10.285], [0.024, 5.642, -10.48], [3.795, 5.798, -10.254], [-4.048, 9.667, -10.283], [-3.88, 5.858, -10.002], [1.786, 9.674, -9.036], [-1.963, 1.893, -8.867], [5.757, 5.819, -8.945], [-1.989, 9.64, -9.036], [1.879, 1.887, -8.779], [1.866, 5.776, -8.881], [1.849, 13.498, -8.771], [-1.82, 5.789, -8.875], [1.885, 7.76, -7.59], [5.769, 7.703, -7.51], [-1.964, 11.581, -7.606], [1.886, 11.52, -7.522], [-1.921, 3.848, -7.525], [1.898, 3.867, -7.497], [-5.82, 7.702, -7.429], [-1.918, 7.76, -7.564], [-0.036, -0.0, -6.13], [-0.018, 3.865, -6.132], [-3.885, 3.86, -6.173], [-3.845, 7.728, -6.151], [3.871, 3.869, -6.172], [3.82, 7.736, -6.172], [-0.007, 7.753, -6.164], [-0.051, 11.596, -6.17], [0.0, 1.935, -4.788], [0.0, 5.804, -4.788], [-3.869, 5.804, -4.788], [-3.869, 9.673, -4.788], [3.869, 5.804, -4.788], [3.869, 9.673, -4.788], [0.0, 9.673, -4.788], [0.0, 13.542, -4.788], [1.935, 13.542, -3.42], [1.935, 1.935, -3.42], [5.804, 9.673, -3.42], [-1.935, 5.804, -3.42], [-1.935, 9.673, -3.42], [-1.935, 13.542, -3.42], [1.935, 5.804, -3.42], [1.935, 9.673, -3.42], [-5.804, 7.738, -2.052], [1.935, 3.869, -2.052], [-1.935, 3.869, -2.052], [-1.935, 7.738, -2.052], [-1.935, 11.608, -2.052], [5.804, 7.738, -2.052], [1.935, 7.738, -2.052], [1.935, 11.608, -2.052], [-3.869, 3.869, -0.684], [-3.869, 7.738, -0.684], [0.0, 0.0, -0.684], [0.0, 3.869, -0.684], [0.0, 7.738, -0.684], [0.0, 11.608, -0.684], [3.869, 3.869, -0.684], [3.869, 7.738, -0.684], [-3.869, 5.804, 0.684], [-3.869, 9.673, 0.684], [0.0, 1.935, 0.684], [0.0, 5.804, 0.684], [0.0, 9.673, 0.684], [0.0, 13.542, 0.684], [3.869, 5.804, 0.684], [3.869, 9.673, 0.684], [5.804, 9.673, 2.052], [-1.935, 5.804, 2.052], [-5.804, 5.804, 2.052], [1.935, 1.935, 2.052], [1.935, 5.804, 2.052], [1.935, 9.673, 2.052], [-1.935, 9.673, 2.052], [5.804, 5.804, 2.052], [-1.935, 3.869, 3.42], [-1.935, 7.738, 3.42], [-5.804, 7.738, 3.42], [1.935, 3.869, 3.42], [1.935, 7.738, 3.42], [1.935, 11.608, 3.42], [-1.935, 11.608, 3.42], [5.804, 7.738, 3.42], [0.0, 0.0, 4.788], [0.0, 3.869, 4.788], [-3.869, 3.869, 4.788], [-3.869, 7.738, 4.788], [3.869, 3.869, 4.788], [3.869, 7.738, 4.788], [0.0, 7.738, 4.788], [0.0, 11.608, 4.788], [-0.091, 1.923, 6.142], [0.116, 5.812, 6.094], [-3.876, 5.814, 6.095], [-3.883, 9.659, 6.166], [3.976, 5.828, 6.209], [3.818, 9.646, 6.239], [0.026, 9.644, 6.202], [-0.051, 13.553, 6.144], [-1.868, 5.688, 7.306], [-5.829, 5.901, 7.424], [1.848, 1.975, 7.461], [-1.927, 9.582, 7.545], [2.023, 5.996, 7.529], [5.764, 9.42, 7.623], [1.899, 9.749, 7.713], [-1.859, 13.486, 7.717], [1.915, 3.99, 8.744], [-1.946, 3.778, 8.647], [-5.996, 7.816, 8.795], [-1.833, 7.434, 8.865], [1.844, 11.877, 8.914], [-1.756, 11.444, 8.939], [2.029, 7.795, 9.13], [5.918, 7.592, 9.315], [-3.958, 8.215, 9.741], [-3.806, 4.483, 9.893], [-0.103, 4.139, 10.01], [0.073, 6.798, 9.989], [-3.805, 11.022, 9.913], [3.683, 6.963, 10.887], [-7.12, 7.824, 10.914], [0.679, 12.85, 10.95], [-2.773, 6.588, 11.081], [2.179, 4.75, 11.147], [-1.032, 8.621, 11.131], [3.426, 9.511, 11.306], [-1.138, 11.076, 11.253], [1.976, 2.102, 11.431], [-2.527, 3.239, 11.79], [5.969, 8.529, 11.692], [-4.955, 7.105, 12.006], [1.21, 10.352, 12.006], [-0.17, 5.819, 12.075], [-3.47, 9.272, 12.019], [-3.281, 12.063, 12.119], [-0.157, 2.877, 12.199], [-1.596, 13.748, 12.12], [3.041, 12.2, 12.245], [1.495, 7.583, 12.284], [-2.001, 4.914, 13.324], [1.009, 13.968, 13.423], [4.138, 7.75, 13.424], [0.689, 0.907, 13.33], [-2.313, 7.416, 13.381], [-0.684, 9.367, 13.483], [2.489, 5.759, 13.393], [2.501, 3.236, 13.471], [3.596, 10.146, 13.512], [-0.657, 11.951, 13.439], [-3.061, 10.131, 14.308], [6.23, 6.953, 14.266], [1.48, 8.6, 14.376], [0.076, 4.019, 14.315], [-4.604, 5.518, 14.343], [1.468, 11.222, 14.413], [-4.802, 8.262, 14.356], [-1.856, 2.236, 14.397], [4.615, 5.08, 14.42], [-0.14, 6.714, 14.45], [-1.198, 11.095, 15.655], [-7.535, 8.017, 15.554], [3.406, 9.398, 15.715], [1.973, 4.952, 15.676], [-2.792, 6.528, 15.609], [0.55, 13.185, 15.694], [2.056, 2.386, 15.69], [-2.501, 4.071, 15.67], [3.623, 6.931, 15.725], [-1.033, 8.556, 15.756], [1.289, 10.388, 16.636], [-4.854, 7.354, 16.559], [5.867, 8.86, 16.501], [-3.343, 11.86, 16.616], [-0.206, 5.717, 16.594], [-1.628, 13.738, 16.667], [-0.107, 3.06, 16.581], [3.018, 12.247, 16.625], [1.423, 7.6, 16.679], [-3.215, 9.201, 16.682], [-0.494, 9.418, 17.902], [1.089, 14.178, 17.78], [4.131, 7.742, 17.921], [2.504, 3.159, 17.926], [-2.106, 4.844, 17.88], [-0.852, 11.864, 18.024], [0.786, 1.144, 17.896], [3.886, 10.39, 17.894], [2.394, 5.75, 17.981], [-2.296, 7.335, 18.026], [-3.134, 10.091, 18.96], [6.21, 6.963, 18.816], [1.523, 8.516, 18.866], [0.014, 3.968, 18.799], [-4.567, 5.558, 18.794], [1.391, 11.527, 18.905], [-4.682, 8.178, 18.951], [-1.697, 2.067, 18.744], [4.539, 5.043, 18.93], [-0.132, 6.71, 18.891]]}}], "notes_on_the_results": {"notes": ["in 2 of its 4 cells the two crystals have mixed, so the interface isn't abrupt: the barrier there is that of the mixed layer found, and not of the contact's own crystal and face, and the interface energy includes the heat of that reaction, as far as this thin cell and short search let it go", "the search could add or remove atoms at the chemical potentials given, as if from a reservoir, and the interface energy includes what that gained; had the two crystals been their only source, with pure elements left over, the same cells would give 2.32 J/m², or less if those elements reacted in turn"]}, "run_times": ["structure search with the learned potential PET-MAD, 4 runs (189 to 239 atoms): 1,075 to 1,553 s each on 16 vCPUs (AMD EPYC).", "r²SCAN relaxation in our DFT code, 4 runs (189 to 239 atoms): 205 to 726 s each on 16 vCPUs (AMD EPYC, Intel Xeon).", "r²SCAN single point in our DFT code (200 atoms): 659 s on 16 vCPUs (AMD EPYC).", "r²SCAN single point in our DFT code, 3 runs (189 to 239 atoms): 88 to 105 s each on 16 vCPUs (AMD EPYC)."]}